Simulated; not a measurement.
{"formula": "Ta5Al4", "space_group": "P6_3/mcm", "property": "relaxed structure and formation energy", "method": {"name": "r²SCAN", "program": "dft", "known_error": "On alloys and other crystals with few anions or none in our tests, it missed measured formation enthalpies by 0.05 eV per atom and volumes by 1.5% on average. Its competing phases and elements may have used any of our builds. Put on one zero, their energies agreed within 0.13 meV per atom in nine of ten, but about one magnetic run in fifty ended in another state."}, "notes": ["A learned potential took the relaxation's first steps, and DFT finished it. No distortion of lower symmetry was looked for, except any that an order of spins or orbitals brings, so the crystal may be unstable against one.", "The values with spin–orbit coupling rest on a further run, with no atom moved. All the others leave it out.", "The hull is built from a list of measured and predicted phases of these elements, in the same method. Most of those were relaxed by a learned potential and then loosely by DFT, which in a few left the potential's cell as it was.", "In our tests the cohesive energies of 22 transition metals missed by 0.4 eV per atom on average, and a compound carries its elements' errors in proportion.", "The states at the Fermi level are averaged over about 0.1 eV.", "A label such as Ta1 counts that element's sites, in the structure's order.", "The formation energy is relative to bcc Ta and fcc Al.", "Our list of phases has no other structure of this formula, so none was compared."], "values": {"formation_energy_eV_per_atom": -0.242, "energy_above_hull_meV_per_atom": 78, "cohesive_energy_eV_per_atom": 6.26, "band_gap_eV": 0.0, "states_at_fermi_level_per_eV_per_atom": 0.33, "unenhanced_sommerfeld_coefficient_mJ_per_K2_per_mol_of_atoms": 0.78, "density_g_per_cm3": 11.21, "volume_Å3_per_atom": 16.67, "magnetic_order": "none", "formation_energy_with_spin_orbit_eV_per_atom": -0.252, "band_gap_with_spin_orbit_eV": 0.0, "states_at_fermi_level_with_spin_orbit_per_eV_per_atom": 0.3, "dimensions_of_bonding": 3, "is_polar": false, "nearest_neighbours_Å": {"Ta–Al": 2.62, "Ta–Ta": 2.72}, "neighbours": {"Ta1": "8 Ta (2 at 2.72 and 6 at 3.20 Å) and 6 Al at 2.83 Å", "Ta2": "7 Al at 2.62 to 2.85 Å and 8 Ta (4 at 3.20 and 4 at 3.52 Å)", "Al1": "6 Ta at 2.62 Å and 2 Al at 2.72 Å", "Al2": "9 Ta at 2.66 to 2.85 Å"}, "lowest_mixture_of_other_formulas": [{"formula": "Ta2Al", "space_group": "P4_2/mnm", "share_of_atoms": 0.733, "formation_energy_eV_per_atom": -0.302, "structure_is_from": "the Materials Project"}, {"formula": "TaAl3", "space_group": "I4/mmm", "share_of_atoms": 0.267, "formation_energy_eV_per_atom": -0.369, "structure_is_from": "the Materials Project"}], "energy_above_that_mixture_meV_per_atom": 78}, "structure": {"cell": {"a": 7.977, "c": 5.445}, "sites": [["Ta", "4d", "1/3", "2/3", 0], ["Ta", "6g", 0.2805, 0, 0.25], ["Al", "2b", 0, 0, 0], ["Al", "6g", 0.6143, 0, 0.25]], "relaxed_in": "r²SCAN", "before_relaxation": {"source": "a calculated one from the Alexandria database", "space_group": "P6_3/mcm", "cell": {"a": 8.009, "c": 5.479}, "sites": [["Ta", "4d", "1/3", "2/3", 0], ["Ta", "6g", 0.2815, 0, 0.25], ["Al", "2b", 0, 0, 0], ["Al", "6g", 0.6154, 0, 0.25]]}}, "notes_on_the_results": {"notes": ["No lower state came from starting with parallel spins."]}, "run_times": {"relaxation_and_ground_state": ["The learned potential PET-MAD, first guess at the structure, which DFT may not use (18 atoms): 13 s on 4 vCPUs (AMD EPYC).", "r²SCAN single point, 2 runs (18 atoms): 12 s (175 k-points, light settings) and 15 s (45 k-points, spin-polarised) on 4 vCPUs (Intel Xeon).", "r²SCAN single point, 3 runs (18 atoms): from 5 s (441 k-points) to 7 s (175 k-points, spin-polarised, light settings) on 16 vCPUs (AMD EPYC), summing to 18 s.", "r²SCAN relaxation (18 atoms, 175 k-points, 5 steps): 9 s on 16 vCPUs (AMD EPYC).", "r²SCAN single point with band energies (18 atoms, 175 k-points, bands at 96 k-points): 8 s on 16 vCPUs (AMD EPYC).", "r²SCAN single point with density of states (18 atoms, 96 k-points, 768-point k-mesh for the density of states): 7 s on 16 vCPUs (AMD EPYC).", "r²SCAN+SOC single point with density of states (18 atoms, 96 k-points, 768-point k-mesh for the density of states): 17 s on 16 vCPUs (AMD EPYC).", "Together these used 18 vCPU-minutes."]}}